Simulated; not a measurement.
{"formula": "SrMgPtAg", "space_group": "R3m", "property": "orbital make-up of the electronic states", "method": {"name": "r²SCAN, with Löwdin's projections of the states", "program": "our DFT code", "known_error": "In our tests on 61 crystals, our DFT code and VASP agreed within 0.05 eV on a centre and 1 point on a share nine times in ten, but another choice of orbitals often changes a share by 10 to 60% of itself, and typically moves a centre by 0.1 eV, or by 0.3 for an early metal's d and 0.7 for a metal's p."}, "notes": ["Our DFT code projects the states on free atoms' orbitals, made orthogonal by Löwdin's method, and our own script averages over energy, so counts and shares are approximate.", "A shell's centre is the mean energy of the middle 80% of its filled states, over all its element's atoms, and its marks are the means around their 10% and 90% points. Its count includes its share of the bonds, so a formally empty shell has one too.", "Energies are from the Fermi level, and states are counted down to −12 eV. A shell may have gaps between its marks, so its centre is a mean and needn't be a level. Weight in a distant band can pull a mark far out, and the centre too.", "Densities of states are of both spins, and are converged to about 5%, except beside narrow peaks and in dips. Those at the Fermi level are averaged over about 0.1 eV, so beside a steep edge they take in its tail.", "The empty d shell of Sr is projected on for the shares, and not for the counts.", "The d shell of Sr is wide enough to take in part of the neighbours' states, so its weight at the Fermi level can be too high.", "These states are calculated without spin–orbit coupling, which would split Pt 5d."], "caution": "Some of these results are doubtful; see the notes after them.", "structure": {"cell": {"a": 4.597, "c": 15.813}, "sites": [["Sr", "3a", 0, 0, 0], ["Mg", "3a", 0, 0, 0.4865], ["Pt", "3a", 0, 0, 0.7989], ["Ag", "3a", 0, 0, 0.2029]], "relaxed_in": "r²SCAN", "starting_structure": "a calculated one from the Alexandria database"}, "values": {"filled_shells": {"Pt 5d": {"electrons_per_atom": 9.5, "centre_eV": -2.72, "lower_mark_eV": -4.2, "upper_mark_eV": -2.1}, "Ag 4d": {"electrons_per_atom": 9.9, "centre_eV": -5.19, "lower_mark_eV": -5.6, "upper_mark_eV": -3.9}}, "states_at_the_fermi_level_per_eV_per_atom": 0.32, "mean_states_per_eV_per_atom_in_ranges_from_the_fermi_level": {"−1.5 to 0 eV": 0.32, "−0.3 to 0 eV": 0.35, "0 to 0.3 eV": 0.32, "0 to 1.5 eV": 0.48}, "shares_at_the_fermi_level_percent": {"Sr 4d": 30, "Pt 5d": 12, "Ag 4d": 2, "the rest": 57}, "states_at_the_fermi_level_per_eV_per_atom_of_its_element": {"Sr 4d": 0.38, "Pt 5d": 0.15, "Ag 4d": 0.022}}, "ground_state": {"method": "r²SCAN", "program": "our DFT code", "energy_above_hull_meV_per_atom": 72, "magnetic_order": "none"}, "notes_on_the_results": {"notes": ["Within 1.5 eV of the Fermi level the density of states, per eV and atom and averaged over about 0.1 eV, is highest (0.65) at the upper end of that range. Within 1.5 eV of the Fermi level it is lowest (0.27) at −0.90 eV.", "The rest of the states lies in shells that aren't named, such as most elements' outer s, or in no orbital, as between the atoms. At the Fermi level it is so large that the named shells are a poor description. Most metals' empty p shells aren't projected on, so their neighbours' counts and shares take in part of that weight."]}, "run_times": {"this_property": ["Our DFT code, r²SCAN single point with density of states, 2 runs (4 atoms, 9×9×9 k-mesh, 17×17×17 k-mesh for the density of states): 54 to 57 s each on 4 vCPUs.", "Of these, the runs added for the analysis of the shells (methods run: r²SCAN) used 3.8 vCPU-minutes.", "Of these, the runs added for the analysis of the Fermi level (methods run: r²SCAN) used 3.6 vCPU-minutes.", "A calculation may also rest on runs that weren't added for it."]}}